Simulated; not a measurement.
{"formula": "C5H6BiCl4N", "space_group": "Cc", "property": "large polarons", "method": {"name": "r²SCAN+rVV10, by Fröhlich's model and Feynman's solution of it, from the band masses, the Born charges and the vibrations at Γ, with the response to a field in r²SCAN", "program": "dft", "known_error": "In our tests on six simple semiconductors and halides, the electrons' coupling lay within 20% of the value that follows from measurements in five (listed by Devreese, arXiv:cond-mat/0004497) and was half of it in CuCl (whose measured phonon we took from memory), and holes, edges of d or f bands and compounds of Pb, Bi or Po weren't tested."}, "notes": ["Spin–orbit coupling is left out. Where an edge is made of the levels of Bi, other than s levels, it can change that carrier's mass severalfold, and the other values change with the mass.", "Masses are in electron masses, at the polar phonons' energy from each band edge, and α is the Fröhlich coupling. The model leaves out short-range forces, which can trap a carrier whatever its α.", "Here k is in the reciprocal vectors of the cell that is given.", "The remaining notes are on the crystal's structure and ground state.", "Without spin–orbit coupling, the gap in r²SCAN+rVV10 of a compound of Pb, Bi or Po can be far wider than the real one, as it is in PbTe and Bi₂Te₃.", "With spin–orbit coupling a gap in r²SCAN+rVV10 is usually too narrow, so it needn't be nearer the real one than the gap without."], "caution": "Some of these results are doubtful; see the notes after them.", "structure": {"cell": {"a": 12.552, "b": 13.019, "c": 7.13, "beta": 118.15}, "sites": [["N", "4a", 0.0233, 0.1662, 0.0009], ["H", "4a", 0.0621, 0.2361, 0.0076], ["H", "4a", 0.0899, 0.0829, 0.5381], ["H", "4a", 0.1804, 0.0916, 0.0551], ["H", "4a", 0.2607, 0.4292, 0.4264], ["H", "4a", 0.3659, 0.2615, 0.4535], ["H", "4a", 0.3746, 0.4076, 0.9662], ["Bi", "4a", 0.4702, 0.0855, 0.9917], ["C", "4a", 0.037, 0.014, 0.5175], ["C", "4a", 0.0888, 0.0807, 0.028], ["C", "4a", 0.353, 0.4283, 0.454], ["C", "4a", 0.4086, 0.3353, 0.4674], ["C", "4a", 0.4174, 0.4814, 0.9776], ["Cl", "4a", 0.1033, 0.4098, 0.9301], ["Cl", "4a", 0.1093, 0.2832, 0.4515], ["Cl", "4a", 0.3275, 0.0729, 0.56], ["Cl", "4a", 0.3263, 0.2183, 0.009]], "relaxed_in": "r²SCAN+rVV10", "starting_structure": "a measured one from the Crystallography Open Database"}, "values": {"electron_frohlich_coupling": null, "electron_polaron_binding_meV": null, "electron_polaron_mass_m_e": null, "hole_frohlich_coupling": 5.48, "hole_polaron_binding_meV": 140, "hole_polaron_mass_m_e": null, "mean_longitudinal_polar_phonon_meV": 23}, "ground_state": {"method": "r²SCAN+rVV10", "program": "dft", "energy_above_hull_meV_per_atom": 131, "magnetic_order": "none"}, "notes_on_the_results": {"notes": ["ε∞ is 3.22 and ε₀ is 7.22, and 1/ε∞ − 1/ε₀, as a mean over directions, is 0.171. The longitudinal polar modes that screen most lie between 9 and 35 meV. One mean stands for them only roughly.", "Electrons, at Γ: the conductivity mass is 5.8, and α uses ⟨√m⟩² = 8.7. Summed over the polar modes, α is 12.42, and with a mean phonon of 23 meV the length √(ħ/2mω) is 4.4 Å. The polaron is bound by 441 meV, and its mass is 8200. With the band's anisotropy, the coupling is taken to add to the polaron's mass as α = 17.04 would in a round band. By direction and band, the masses run from about 2.7 to 41 or more, so one mass stands for them only roughly. The polaron's binding and mass are unsure, since so strongly coupled a carrier may well trap itself and hop, which a large polaron's model doesn't describe. None of these numbers for the electrons counts as a value, since in r²SCAN+rVV10 another valley at a point near k = (0, 0.95, 0), or a flat stretch of the band, lies within 0.05 eV of their edge, and the model leaves that out.", "Holes, at the zone-boundary point k = (0, 1, 0): the conductivity mass is 1.3, and α uses ⟨√m⟩² = 1.5. Summed over the polar modes, α is 5.48, and with a mean phonon of 24 meV the length √(ħ/2mω) is 10.2 Å. The polaron is bound by 140 meV, and its mass is 14. With the band's anisotropy, the coupling is taken to add to the polaron's mass as α = 6.63 would in a round band. By direction and band, the masses run from about 0.88 to 7.9 or more, so one mass stands for them only roughly. The polaron's mass counts as no value, since at so strong a coupling it rises steeply with any error in α, and the carrier may trap itself.", "The stiffness against its softest strain is too small, or too uncertain, to tell whether the structure is mechanically stable."]}, "run_times": {"this_property": ["r²SCAN+rVV10 finite-difference Γ-point phonons with their ground state (34 atoms, 18 k-points): 19 min on 16 vCPUs (AMD EPYC).", "r²SCAN DFPT permittivity and Born charges with their ground state (34 atoms, 18 k-points, further k-points of its own for the field's response): 26 s on 16 vCPUs (AMD EPYC).", "r²SCAN+rVV10 single point with band energies, 4 runs (34 atoms, 18 k-points): from 10 s (bands at 5 k-points) to 70 s (bands at 105 k-points) on 16 vCPUs (Intel Xeon), summing to 2.3 min.", "Together these used 5.7 vCPU-hours."]}}